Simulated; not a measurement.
{"formula": "Hf2Pd2In", "space_group": "P4/mbm", "property": "shifts of the vibrations at Γ with pressure", "method": {"name": "harmonic modes at Γ, from force constants by perturbation theory in r²SCAN, in cells with 2% less and more volume, with the shape and atoms relaxed", "program": "The DFT code, with our own scripts for the modes and their slopes", "known_error": "In our only test on a metal, Sb, the slope was nearly twice the measured one, while in 14 insulators without moments, half of 62 measured slopes, all under 10 cm⁻¹ per GPa, were met within 0.4."}, "notes": ["A Grüneisen parameter is −d ln ν/d ln V, and a slope is that times the frequency over the bulk modulus, both at zero pressure and 0 K.", "In our tests, two codes' Grüneisen parameters differed by up to 0.15 for lines above 170 cm⁻¹, and mostly by up to 0.4 for those from 90 to 150, and none under 90 was compared. For a line near 90 cm⁻¹ that pressure softens fast, they were −5.9 and −4.4.", "In our tests on 20 non-magnetic metals in r²SCAN, 1.5 times the k-points along each axis changed the highest line's Grüneisen parameter by 3% or less in 18, and by 10 and 14% in the other two.", "The k-points can move a metal's low modes far: in our tests a denser mesh raised one by half in one metal, and made a large imaginary one real in another.", "The values leave out spin–orbit coupling.", "The remaining notes are on the crystal's structure and ground state.", "A real form can lie above another if it is made at high pressure or temperature. DFT can also misrank two forms, as r²SCAN puts rutile above anatase, and hcp Co above bcc."], "caution": "Some of these results are doubtful; see the notes after them.", "structure": {"cell": {"a": 7.501, "c": 3.365}, "sites": [["Hf", "4g", 0.1667, 0.6667, 0], ["Pd", "4h", 0.3704, 0.8704, 0.5], ["In", "2b", 0, 0, 0.5]], "relaxed_in": "r²SCAN", "starting_structure": "a calculated one from the Materials Project"}, "values": {"highest_mode_slope_cm-1_per_GPa": 2.7, "highest_mode_gruneisen_parameter": 1.88, "least_gruneisen_parameter_of_modes_from_50_cm-1": 1.4, "modes": [{"frequency_cm-1": 64, "symmetry": "A2g", "allowed_in": "neither Raman nor infrared", "gruneisen_parameter": 1.9, "slope_cm-1_per_GPa": 0.8, "kinetic_energy_and_motion": "Hf 90%"}, {"frequency_cm-1": 73, "symmetry": "B1g", "allowed_in": "Raman", "gruneisen_parameter": 1.7, "slope_cm-1_per_GPa": 0.9, "kinetic_energy_and_motion": "Hf 80%, Pd 20%"}, {"frequency_cm-1": 75, "symmetry": "Eu", "allowed_in": "infrared", "gruneisen_parameter": 2.1, "slope_cm-1_per_GPa": 1.1, "kinetic_energy_and_motion": "Hf 75%, In 16%"}, {"frequency_cm-1": 77, "symmetry": "A1u", "allowed_in": "neither Raman nor infrared", "gruneisen_parameter": 1.7, "slope_cm-1_per_GPa": 0.9, "kinetic_energy_and_motion": "In 100%"}, {"frequency_cm-1": 82, "symmetry": "A2u", "allowed_in": "infrared", "gruneisen_parameter": 1.7, "slope_cm-1_per_GPa": 1.0, "kinetic_energy_and_motion": "In 82%"}, {"frequency_cm-1": 88, "symmetry": "Eg", "allowed_in": "Raman", "gruneisen_parameter": 1.9, "slope_cm-1_per_GPa": 1.1, "kinetic_energy_and_motion": "Hf 76%, Pd 24%"}, {"frequency_cm-1": 96, "symmetry": "A1g", "allowed_in": "Raman", "gruneisen_parameter": 1.4, "slope_cm-1_per_GPa": 0.9, "kinetic_energy_and_motion": "Hf 90%"}, {"frequency_cm-1": 99, "symmetry": "B1u", "allowed_in": "neither Raman nor infrared", "gruneisen_parameter": 2.2, "slope_cm-1_per_GPa": 1.5, "kinetic_energy_and_motion": "Hf 97%"}, {"frequency_cm-1": 114, "symmetry": "Eu", "allowed_in": "infrared", "gruneisen_parameter": 1.9, "slope_cm-1_per_GPa": 1.4, "kinetic_energy_and_motion": "In 58%, Pd 32%"}, {"frequency_cm-1": 123, "symmetry": "B1u", "allowed_in": "neither Raman nor infrared", "gruneisen_parameter": 2.3, "slope_cm-1_per_GPa": 1.9, "kinetic_energy_and_motion": "Pd 97%"}, {"frequency_cm-1": 128, "symmetry": "Eu", "allowed_in": "infrared", "gruneisen_parameter": 2.2, "slope_cm-1_per_GPa": 1.9, "kinetic_energy_and_motion": "In 66%, Hf 29%"}, {"frequency_cm-1": 128, "symmetry": "B1g", "allowed_in": "Raman", "gruneisen_parameter": 1.9, "slope_cm-1_per_GPa": 1.7, "kinetic_energy_and_motion": "Pd 80%, Hf 20%"}, {"frequency_cm-1": 133, "symmetry": "Eg", "allowed_in": "Raman", "gruneisen_parameter": 2.5, "slope_cm-1_per_GPa": 2.3, "kinetic_energy_and_motion": "Pd 76%, Hf 24%"}, {"frequency_cm-1": 141, "symmetry": "A2g", "allowed_in": "neither Raman nor infrared", "gruneisen_parameter": 2.1, "slope_cm-1_per_GPa": 2.0, "kinetic_energy_and_motion": "Pd 90%"}, {"frequency_cm-1": 146, "symmetry": "A2u", "allowed_in": "infrared", "gruneisen_parameter": 2.8, "slope_cm-1_per_GPa": 2.8, "kinetic_energy_and_motion": "Pd 57%, Hf 42%"}, {"frequency_cm-1": 148, "symmetry": "B2g", "allowed_in": "Raman", "gruneisen_parameter": 1.8, "slope_cm-1_per_GPa": 1.9, "kinetic_energy_and_motion": "Hf 98%"}, {"frequency_cm-1": 150, "symmetry": "Eu", "allowed_in": "infrared", "gruneisen_parameter": 2.7, "slope_cm-1_per_GPa": 2.7, "kinetic_energy_and_motion": "Pd 57%, Hf 28%"}, {"frequency_cm-1": 162, "symmetry": "Eu", "allowed_in": "infrared", "gruneisen_parameter": 2.0, "slope_cm-1_per_GPa": 2.2, "kinetic_energy_and_motion": "Pd 66%, In 28%"}, {"frequency_cm-1": 199, "symmetry": "A1g", "allowed_in": "Raman", "gruneisen_parameter": 2.25, "slope_cm-1_per_GPa": 3.0, "kinetic_energy_and_motion": "Pd 90%"}, {"frequency_cm-1": 209, "symmetry": "B2g", "allowed_in": "Raman", "gruneisen_parameter": 1.88, "slope_cm-1_per_GPa": 2.7, "kinetic_energy_and_motion": "Pd 98%"}], "bulk_modulus_GPa": 146, "percent_change_of_axes_for_1_percent_of_volume": {"a": 0.31, "c": 0.37}}, "ground_state": {"method": "r²SCAN", "program": "dft", "energy_above_hull_meV_per_atom": 10, "magnetic_order": "none"}, "notes_on_the_results": {"notes": ["If it's really a metal, free electrons largely hide the infrared lines.", "Its harmonic spectrum, by frozen waves, has a mode of 52i cm⁻¹ at Z, so the crystal may distort at 0 K, and all of this is for the undistorted structure.", "The remaining notes are on the crystal's structure and ground state.", "The crystal lies 10 meV per atom above another structure of this formula, one from the Materials Project in space group P4_2/mnm."]}, "run_times": {"this_property": ["r²SCAN relaxation in a fixed cell, 5 runs (10 atoms, 450 k-points): from 9 s (1 step) to 21 s (4 steps) on 16 vCPUs (AMD EPYC), summing to 68 s.", "r²SCAN DFPT Γ-point phonons with their ground state, 3 runs (10 atoms, 450 k-points): 16 to 18 min each on 16 vCPUs (AMD EPYC), summing to 52 min.", "Together these used 14 vCPU-hours."]}}